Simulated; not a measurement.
{"formula": "Sb2Te3", "space_group": "C2/m", "property": "Bader charges", "method": {"name": "r²SCAN+rVV10, with Bader's analysis of the density", "program": "our DFT code", "known_error": "In our tests on over 100 crystals, our DFT code's and VASP's mean charges of an element differed by 0.01 e in the median, and by about 0.3 e at most, in perchlorates, where our DFT code's match a calculation with all the electrons."}, "notes": ["Sites are numbered by element in the order of the structure's list, and are given only where an element's atoms differ by 0.05 e or more.", "A Bader charge is not an oxidation state: in a salt it's usually smaller, and in an alloy it also counts how the atoms share the space.", "Our own script averages the atoms' charges, and gives any maximum of the density on a bond between two like atoms of a non-metal or metalloid to those atoms.", "Electrons between the atoms, as in an electride, count as an atom's unless the density has a maximum there.", "The values leave out spin–orbit coupling."], "caution": "The crystal's structure or ground state is in some doubt; see the notes after the results.", "values": {"mean_charges_e": {"Sb": 0.42, "Te": -0.28}, "charges_of_unlike_sites_e": {"Sb1": 0.34, "Sb2": 0.49, "Te1": -0.35, "Te2": -0.32, "Te3": -0.17}, "mean_basin_volumes_Å3": {"Sb": 27.6, "Te": 34.5}}, "structure": {"cell": {"a": 23.484, "b": 4.287, "c": 6.31, "beta": 90.14}, "sites": [["Sb", "4i", 0.0019, 0, 0.25], ["Sb", "4i", 0.2037, 0, 0.2498], ["Te", "4i", 0.2059, 0, 0.7501], ["Te", "4i", 0.395, 0, 0.7491], ["Te", "4i", 0.4146, 0, 0.2492]], "relaxed_in": "r²SCAN+rVV10", "starting_structure": "a calculated one from the Alexandria database"}, "ground_state": {"method": "r²SCAN+rVV10", "program": "our DFT code", "energy_above_hull_meV_per_atom": 78, "magnetic_order": "none"}, "notes_on_the_results": {"notes": ["The remaining notes are on the crystal's structure and ground state.", "The crystal's structure is within 0.1 Å of space group Cmcm.", "Started from a learned potential's guess instead, DFT relaxes the crystal into another form, with space group C2/m and 32.12 Å³ per atom, which is 7 meV per atom lower.", "The crystal lies 78 meV per atom above another structure of this formula, a measured one (COD 9007590) in space group R-3m, whose strongest bonds, judged by their lengths, form layers."]}, "run_times": {"this_property": ["Our DFT code, r²SCAN+rVV10 single point with Bader charges (10 atoms, 336 k-points): 19 s on 16 vCPUs (AMD EPYC)."]}}